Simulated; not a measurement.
{"series": "CH3CCHC(CH3)O* → CH3CCHC(CH2)O* + H*, on the clean faces of conductors", "what_changes": "the face", "about": "These values are gathered from the members' own records, and the series may have further members that aren't given here. A pair of members is compared in the methods that have both. The methods disagree on it if two put it in opposite orders, each by more than any stated margin, and it's otherwise too close to tell if one is within that margin. Signs are counted likewise. A percentage is null where the mean size is within the margin. Agreement between methods doesn't show that they're right.", "quantities": [{"quantity": "the reaction's energy, in eV", "methods_and_checks": ["Plane-wave PAW DFT. rev-vdW-DF2 made the structures and vibrations, from starts that learned potentials proposed, and r²SCAN+rVV10, optB88-vdW and RPBE are single points on those structures. optB88-vdW is close kin to rev-vdW-DF2, so their agreement shows little, and RPBE has no dispersion, so it binds large fragments too weakly. A star marks what is adsorbed. Each fragment is alone in its cell on a clean face, where a film that grows is crowded and rough. Energies are electronic, with no zero-point energy unless they say so. Against 9 binding energies of H, O and small molecules on Ru, Rh and Ir, derived from measurements, the mean absolute error was 0.33 eV (29% of the mean size) in rev-vdW-DF2, 0.49 (43%) in r²SCAN+rVV10, 0.33 (29%) in optB88-vdW and 0.29 (25%) in RPBE. In rev-vdW-DF2, all of them were too strong. RPBE's error is mostly that of NH₃ and two alkanes, which it binds too weakly or not at all. In rev-vdW-DF2, 7 differences between them of over 0.2 eV (0.61 on average) were 25% off, and 100% had the right sign. So rev-vdW-DF2 missed our pass mark (0.2 eV and 25%, with differences under 50% off and 85% right in sign). Trends between faces are barely tested. No measured case had a halogen, a precursor or a large ligand, or was on Mo or a compound."], "members": [{"member": "CoSi(100)", "rev-vdW-DF2": 0.21, "r²SCAN+rVV10": 0.33, "optB88-vdW": 0.17, "RPBE": 0.14}, {"member": "Mo(110)", "rev-vdW-DF2": -0.55, "r²SCAN+rVV10": -0.67, "optB88-vdW": -0.47, "RPBE": -0.35}], "agreement": {"margin": 0.05, "all methods but RPBE": {"on_each_member's_sign": {"agree": 2, "disagree": 0}, "on_each_pair's_order": {"agree": 1, "disagree": 0}}, "all methods": {"on_each_member's_sign": {"agree": 2, "disagree": 0}, "on_each_pair's_order": {"agree": 1, "disagree": 0}}, "r²SCAN+rVV10 against rev-vdW-DF2": {"on_each_member's_sign": {"agree": 2, "disagree": 0}, "on_each_pair's_order": {"agree": 1, "disagree": 0}, "mean_difference": 0.0, "mean_absolute_difference_as_percent_of_the_mean_size": 31.6, "mean_absolute_difference_in_changes_between_members_as_percent_of_their_mean_size": 31.6}, "optB88-vdW against rev-vdW-DF2": {"on_each_member's_sign": {"agree": 2, "disagree": 0}, "on_each_pair's_order": {"agree": 1, "disagree": 0}, "mean_difference": 0.02, "mean_absolute_difference_as_percent_of_the_mean_size": 15.8, "mean_absolute_difference_in_changes_between_members_as_percent_of_their_mean_size": 15.8}, "RPBE against rev-vdW-DF2": {"on_each_member's_sign": {"agree": 2, "disagree": 0}, "on_each_pair's_order": {"agree": 1, "disagree": 0}, "mean_difference": 0.065, "mean_absolute_difference_as_percent_of_the_mean_size": 35.5, "mean_absolute_difference_in_changes_between_members_as_percent_of_their_mean_size": 35.5}}}, {"quantity": "the barrier, as the rise from the reactants to the highest of them, the top and the products, in eV", "methods_and_checks": ["Plane-wave PAW DFT. rev-vdW-DF2 made the structures and vibrations, from starts that learned potentials proposed, and r²SCAN+rVV10, optB88-vdW and RPBE are single points on those structures. optB88-vdW is close kin to rev-vdW-DF2, so their agreement shows little, and RPBE has no dispersion, so it binds large fragments too weakly. A star marks what is adsorbed. Each fragment is alone in its cell on a clean face, where a film that grows is crowded and rough. Energies are electronic, with no zero-point energy unless they say so. Against 15 barriers of small molecules on Ru, Rh, Ir and NiAl, derived from measurements (three are those of functionals that match molecular beams, one of them RPBE), the mean absolute error was 0.41 eV (46% of the mean size) in rev-vdW-DF2, 0.50 (55%) in r²SCAN+rVV10, 0.35 (39%) in optB88-vdW and 0.16 (18%) in RPBE. On average rev-vdW-DF2 put the 7 from the gas 0.56 eV (77%) too low, the 5 splittings on the surface 0.29 eV (31%) too low and the 3 recombinations 0.28 eV (22%) too high. In rev-vdW-DF2, 29 differences between them of over 0.2 eV (0.87 on average) were 58% off, and 86% had the right sign. So rev-vdW-DF2 missed our pass mark (0.2 eV and 25%, with differences under 50% off and 85% right in sign). RPBE met it. Trends between faces are barely tested. No measured case had a halogen, a precursor or a large ligand, or was on Mo or a silicide."], "members": [{"member": "CoSi(100)", "rev-vdW-DF2": 0.53, "r²SCAN+rVV10": 0.58, "optB88-vdW": 0.6, "RPBE": 0.6}, {"member": "Mo(110)", "rev-vdW-DF2": 0.53, "r²SCAN+rVV10": 0.5, "optB88-vdW": 0.59, "RPBE": 0.69}], "agreement": {"margin": 0.05, "all methods but RPBE": {"on_each_member's_sign": {"agree": 2, "disagree": 0}, "on_each_pair's_order": {"agree": 0, "disagree": 0, "too_close_to_tell": 1}}, "all methods": {"on_each_member's_sign": {"agree": 2, "disagree": 0}, "on_each_pair's_order": {"agree": 0, "disagree": 1}}, "r²SCAN+rVV10 against rev-vdW-DF2": {"on_each_member's_sign": {"agree": 2, "disagree": 0}, "on_each_pair's_order": {"agree": 0, "disagree": 0, "too_close_to_tell": 1}, "mean_difference": 0.01, "mean_absolute_difference_as_percent_of_the_mean_size": 7.5, "mean_absolute_difference_in_changes_between_members_as_percent_of_their_mean_size": null}, "optB88-vdW against rev-vdW-DF2": {"on_each_member's_sign": {"agree": 2, "disagree": 0}, "on_each_pair's_order": {"agree": 0, "disagree": 0, "too_close_to_tell": 1}, "mean_difference": 0.065, "mean_absolute_difference_as_percent_of_the_mean_size": 12.3, "mean_absolute_difference_in_changes_between_members_as_percent_of_their_mean_size": null}, "RPBE against rev-vdW-DF2": {"on_each_member's_sign": {"agree": 2, "disagree": 0}, "on_each_pair's_order": {"agree": 0, "disagree": 0, "too_close_to_tell": 1}, "mean_difference": 0.115, "mean_absolute_difference_as_percent_of_the_mean_size": 21.7, "mean_absolute_difference_in_changes_between_members_as_percent_of_their_mean_size": null}}}]}